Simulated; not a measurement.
{"formula": "MgMnPdAu", "space_group": "F-43m", "property": "Mössbauer parameters", "of": {"nucleus": "197Au"}, "method": {"name": "r²SCAN", "program": "dft", "known_error": "Those of linear gold(I) were 11 to 38% too small, and those of square-planar gold(III) up to 1.9 mm/s off, most of all where the measured one is near zero. These runs use the DFT code's usual PAW data, as the ground state did."}, "notes": ["The hyperfine field rests on the calculated magnetic order, leaves out its orbital and dipolar parts, which can be as large, and isn't given as a value. It has hardly been tested at this nucleus, and may be several times off.", "Spin–orbit coupling is left out, which can move the gradients at and beside Au. In our tests it moved some heavy elements' by next to nothing, and Bi's in Bi₂Se₃ by over half.", "The gradients are those of the magnetic state, whose order, uneven filling of the orbitals or slight distortion can give a site a gradient or an asymmetry that the structure's symmetry forbids.", "The line was fitted to shifts from −1.47 to +2.45 mm/s, so one outside that range may be further off.", "The remaining notes are on the crystal's structure and ground state.", "r²SCAN can give a metal moments that are too large, or that the real one lacks, and can choose the wrong order."], "caution": "The crystal's structure or ground state is in some doubt; see the notes after the results.", "structure": {"cell": {"a": 6.365}, "sites": [["Mg", "4a", 0, 0, 0], ["Mn", "4b", 0.5, 0.5, 0.5], ["Pd", "4c", 0.25, 0.25, 0.25], ["Au", "4d", 0.75, 0.75, 0.75]], "relaxed_in": "r²SCAN", "starting_structure": "a calculated one from the Alexandria database"}, "values": {"sites": {"Au": {"isomer_shift_mm_per_s": null, "quadrupole_splitting_mm_per_s": -0.33, "Vzz_1e21_V_per_m2": -3.09, "asymmetry": 0.33, "Vzz_axis": "along ⟨100⟩", "contact_hyperfine_field_T": null}}}, "ground_state": {"method": "r²SCAN", "program": "dft", "energy_above_hull_meV_per_atom": 49, "magnetic_order": "antiferromagnetic"}, "notes_on_the_results": {"notes": ["The parameters are for atoms at rest. Velocities are for the γ ray of 77.3 keV. The splitting has the sign of eQVzz, for the ground level's tabulated quadrupole moment Q of +547 mb (Stone, IAEA, INDC(NDS)-0833, 2021).", "At Au the isomer shift comes out as +4.10 mm/s.", "At Au, a coarser mesh of k-points changes the quadrupole splitting by 0.02 mm/s.", "At Au the calculation gives a contact hyperfine field of zero.", "By Löwdin's projections in the DFT code, Au's d orbitals hold 9.75 electrons, and dxy + dx²−y² − (dxz + dyz)/2 − dz² is 0.00, with z along the axis of Vzz. These counts move charge from anions to cations, so they compare only between sites with like neighbours, and to about 0.03 electron. A positive imbalance makes Vzz more positive, but uneven p orbitals, which aren't counted, often outweigh it.", "The isomer shift is against a source in Pt, from the density at the nucleus by a straight line that is fitted to the measured shifts of 12 sites. It misses those by nearly a fifth of their range, so the shift isn't given as a value.", "The structure's symmetry would allow no gradient at Au, but the magnetic order, or a distortion too slight to be shown, breaks that symmetry.", "The remaining notes are on the crystal's structure and ground state.", "A non-collinear magnetic order, of which none was calculated, is likely to be lower.", "In its magnetic order, a distortion strains the crystal by up to 1.4%, which is averaged out in the structure that is given."]}, "run_times": {"this_property": ["r²SCAN single point with electric field gradients (16 atoms, 800 k-points, spin-polarised): 70 s on 16 vCPUs (Intel Xeon).", "r²SCAN single point with electric field gradients on a coarser k-mesh as a check (16 atoms, 392 k-points, spin-polarised): 3.9 min on 4 vCPUs (Intel Xeon).", "r²SCAN single point (16 atoms, 864 k-points, spin-polarised): 60 s on 16 vCPUs (AMD EPYC).", "Together these used 50 vCPU-minutes."]}}